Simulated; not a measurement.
{"formula": "ScRhO3", "space_group": "Pnma", "property": "refractive index and optical absorption", "method": {"name": "r²SCAN by independent particles, moved to HSE06's gap, without excitons, local fields, phonons or spin–orbit coupling", "program": "dft", "known_error": "In our tests on 54 crystals with direct gaps over 1.2 eV, it missed the refractive index measured below the gap by 3% on average, while Abbe numbers were about a quarter too high, and absorption near the edge was often only half the measured."}, "notes": ["If this gap lies between the filled and the empty d levels of Rh, excitations within that shell can absorb light far below it.", "The onsets share the error of HSE06's gap. In our tests on 13 compounds of Ru, Rh or Os without moments, to which it gave under 2.3 eV, HSE06's gap was always wider than the measured one, by 0.35 eV on average.", "Coordinates of k are in the reciprocal axes of the conventional cell.", "The remaining notes are on the crystal's structure and ground state.", "In our tests on compounds of Rh, Ir, Pd, Pt or Au with oxygen or a halogen, the gap in r²SCAN was typically 30 to 50% narrower than HSE06's, which may itself be too wide."], "caution": "The crystal's structure or ground state is in some doubt; see the notes after the results.", "structure": {"cell": {"a": 5.48, "b": 7.48, "c": 5.061}, "sites": [["Sc", "4c", 0.082, 0.25, 0.4653], ["Rh", "4a", 0, 0, 0], ["O", "4c", 0.4304, 0.25, 0.6536], ["O", "8d", 0.1857, 0.5768, 0.6751]], "relaxed_in": "r²SCAN", "starting_structure": "a calculated one from the Materials Project"}, "values": {"refractive_index_at_long_wavelengths": 2.6, "electronic_permittivity": 6.78, "refractive_index_at_589_nm": 2.78, "refractive_index_at_589_nm_by_polarisation": {"along a": 2.84, "along b": 2.72, "along c": 2.77}, "birefringence_at_long_wavelengths": 0.101, "birefringence_at_589_nm": 0.115, "abbe_number": 11, "onset_of_direct_absorption_at_1_per_μm_eV": 3.03, "onset_above_band_gap_eV": 0.15, "onset_of_direct_absorption_at_10_per_μm_eV": 3.39, "direct_absorption_at_589_nm_per_μm": 0, "efficiency_of_an_ideal_solar_cell_0.5_μm_thick_by_direct_absorption_percent": 4.5}, "ground_state": {"method": "r²SCAN", "program": "dft", "energy_above_hull_meV_per_atom": 22, "magnetic_order": "none"}, "notes_on_the_results": {"notes": ["Every transition is moved up by 1.39 eV, which makes the least direct gap 2.89 eV, as in HSE06. That is also its band gap, to within 0.02 eV.", "The transition across r²SCAN's least direct gap, at the zone-boundary point k = (0.5, 0, 0.5), is forbidden or nearly so: its Kane energy 2|p|²/m is under 0.01 eV. The first transition at that point whose mean Kane energy is 1 eV or more lies 2.46 eV higher.", "Some polarisation reaches 1 per μm at 2.93 eV, and at 3.08 eV all of them do, a spread of 0.15 eV. By axis, it is first reached at 3.08 eV along a, 2.93 eV along b and 3.05 eV along c.", "Up to 10 eV, the mean ε₂, smoothed by 0.1 eV, has peaks of 9.7 at 4.0 eV and 7.8 at 6.3 eV.", "Sunlight (AM1.5G) offers 2.6 mA/cm² above the band gap of 2.88 eV, of which a film 500 nm thick on a mirror, with no reflection at its front, absorbs 1.9. With only the radiative loss of a perfect absorber with that gap, a film's efficiency would be 4.5%.", "The remaining notes are on the crystal's structure and ground state.", "Another structure of this formula, one from the Materials Project in space group P2_1/c, lies 20 meV per atom below the crystal."]}, "run_times": {"this_property": ["HSE06 single point with band energies (20 atoms, 90 k-points, bands at 8 k-points): 32 s on 16 vCPUs (AMD EPYC).", "r²SCAN single point with independent-particle optics (20 atoms, 90 k-points, 182 bands, k·p interpolation between the k-points): 1.8 min on 4 vCPUs (AMD EPYC).", "r²SCAN single point with independent-particle optics (20 atoms, 90 k-points, 1 k-point for the optics, 65 empty bands): 22 s on 4 vCPUs (AMD EPYC).", "Together these used 17 vCPU-minutes."]}}